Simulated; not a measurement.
{"formula": "C11H14ClNO3S", "space_group": "P-1", "property": "electric field gradients and quadrupole couplings", "method": {"name": "r²SCAN+rVV10", "program": "dft", "known_error": "In our tests on 74 crystals, 83 quadrupole couplings of various elements lay typically 10% from the measured ones, and within 25% four times in five, though small ones can be far off."}, "notes": ["The gradients are for atoms at rest. Vzz is the tensor's principal value of largest size. A coupling is the size of eQVzz/h, for the isotope's tabulated quadrupole moment Q (Stone, IAEA, INDC(NDS)-0833, 2021). A site's number counts its element's sites in the structure's order.", "Our tests had no ²H, and no ¹⁴N in a molecule. Where water or a CH₃, NH₃ or NH₄ group turns, a measured coupling is an average, and can be far smaller.", "The remaining notes are on the crystal's structure and ground state.", "In a crystal of molecules, the gap in r²SCAN+rVV10 was typically 35 to 45% narrower than by G₀W₀ in our tests."], "caution": "Some of these results are doubtful; see the notes after them.", "values": {"sites": {"C1": {"Vzz_1e21_V_per_m2": -3.71, "asymmetry": 0.5}, "C2": {"Vzz_1e21_V_per_m2": 3.37, "asymmetry": 0.21}, "C3": {"Vzz_1e21_V_per_m2": 2.74, "asymmetry": 0.28}, "C4": {"Vzz_1e21_V_per_m2": 0.97, "asymmetry": 0.14}, "C5": {"Vzz_1e21_V_per_m2": -2.12, "asymmetry": 0.18}, "C6": {"Vzz_1e21_V_per_m2": 2.42, "asymmetry": 0.23}, "C7": {"Vzz_1e21_V_per_m2": 3.03, "asymmetry": 0.15}, "C8": {"Vzz_1e21_V_per_m2": 0.74, "asymmetry": 0.88}, "C9": {"Vzz_1e21_V_per_m2": 0.9, "asymmetry": 0.38}, "C10": {"Vzz_1e21_V_per_m2": 0.84, "asymmetry": 0.08}, "C11": {"Vzz_1e21_V_per_m2": 3.92, "asymmetry": 0.89}, "H1": {"Vzz_1e21_V_per_m2": 2.75, "asymmetry": 0.05, "isotope": "2H", "quadrupole_coupling_size_MHz": 0.19, "highest_NQR_line_MHz": 0.145}, "H2": {"Vzz_1e21_V_per_m2": 2.83, "asymmetry": 0.06, "isotope": "2H", "quadrupole_coupling_size_MHz": 0.195, "highest_NQR_line_MHz": 0.149}, "H3": {"Vzz_1e21_V_per_m2": 2.77, "asymmetry": 0.04, "isotope": "2H", "quadrupole_coupling_size_MHz": 0.191, "highest_NQR_line_MHz": 0.145}, "H4": {"Vzz_1e21_V_per_m2": 2.75, "asymmetry": 0.03, "isotope": "2H", "quadrupole_coupling_size_MHz": 0.19, "highest_NQR_line_MHz": 0.144}, "H5": {"Vzz_1e21_V_per_m2": 3.19, "asymmetry": 0.2, "isotope": "2H", "quadrupole_coupling_size_MHz": 0.22, "highest_NQR_line_MHz": 0.177}, "H6": {"Vzz_1e21_V_per_m2": 2.85, "asymmetry": 0.05, "isotope": "2H", "quadrupole_coupling_size_MHz": 0.197, "highest_NQR_line_MHz": 0.15}, "H7": {"Vzz_1e21_V_per_m2": 2.83, "asymmetry": 0.08, "isotope": "2H", "quadrupole_coupling_size_MHz": 0.196, "highest_NQR_line_MHz": 0.15}, "H8": {"Vzz_1e21_V_per_m2": 2.85, "asymmetry": 0.04, "isotope": "2H", "quadrupole_coupling_size_MHz": 0.197, "highest_NQR_line_MHz": 0.15}, "H9": {"Vzz_1e21_V_per_m2": 2.79, "asymmetry": 0.06, "isotope": "2H", "quadrupole_coupling_size_MHz": 0.193, "highest_NQR_line_MHz": 0.148}, "H10": {"Vzz_1e21_V_per_m2": 2.79, "asymmetry": 0.03, "isotope": "2H", "quadrupole_coupling_size_MHz": 0.193, "highest_NQR_line_MHz": 0.146}, "H11": {"Vzz_1e21_V_per_m2": 2.89, "asymmetry": 0.06, "isotope": "2H", "quadrupole_coupling_size_MHz": 0.199, "highest_NQR_line_MHz": 0.152}, "H12": {"Vzz_1e21_V_per_m2": 2.8, "asymmetry": 0.04, "isotope": "2H", "quadrupole_coupling_size_MHz": 0.193, "highest_NQR_line_MHz": 0.147}, "H13": {"Vzz_1e21_V_per_m2": 2.8, "asymmetry": 0.03, "isotope": "2H", "quadrupole_coupling_size_MHz": 0.193, "highest_NQR_line_MHz": 0.146}, "H14": {"Vzz_1e21_V_per_m2": 2.75, "asymmetry": 0.04, "isotope": "2H", "quadrupole_coupling_size_MHz": 0.19, "highest_NQR_line_MHz": 0.144}, "O1": {"Vzz_1e21_V_per_m2": 12.5, "asymmetry": 0.09, "isotope": "17O", "quadrupole_coupling_size_MHz": 7.71, "highest_NQR_line_MHz": 2.31}, "O2": {"Vzz_1e21_V_per_m2": -16.2, "asymmetry": 0.06, "isotope": "17O", "quadrupole_coupling_size_MHz": 10.0, "highest_NQR_line_MHz": 3.0}, "O3": {"Vzz_1e21_V_per_m2": 11.5, "asymmetry": 0.15, "isotope": "17O", "quadrupole_coupling_size_MHz": 7.1, "highest_NQR_line_MHz": 2.12}, "N": {"Vzz_1e21_V_per_m2": -8.64, "asymmetry": 0.44, "isotope": "14N", "quadrupole_coupling_size_MHz": 4.27, "highest_NQR_line_MHz": 3.68}, "S": {"Vzz_1e21_V_per_m2": 5.45, "asymmetry": 0.14, "isotope": "33S", "quadrupole_coupling_size_MHz": 9.14, "highest_NQR_line_MHz": 4.59}, "Cl": {"Vzz_1e21_V_per_m2": 34.8, "asymmetry": 0.17, "Vzz_axis": "towards a neighbouring C", "isotope": "35Cl", "quadrupole_coupling_size_MHz": 68.8, "highest_NQR_line_MHz": 34.6}}}, "structure": {"cell": {"a": 5.782, "b": 10.613, "c": 10.796, "alpha": 67.03, "beta": 80.3, "gamma": 87.93}, "sites": [["C", "2i", 0.0073, 0.0891, 0.2903], ["C", "2i", 0.0073, 0.7059, 0.6668], ["C", "2i", 0.0983, 0.788, 0.7212], ["C", "2i", 0.1397, 0.6793, 0.0947], ["C", "2i", 0.1891, 0.2525, 0.3959], ["C", "2i", 0.2049, 0.0471, 0.352], ["C", "2i", 0.2973, 0.131, 0.4043], ["C", "2i", 0.3924, 0.6858, 0.1196], ["C", "2i", 0.438, 0.2828, 0.0139], ["C", "2i", 0.4189, 0.7964, 0.1749], ["C", "2i", 0.4442, 0.5459, 0.2226], ["H", "2i", 0.0098, 0.66, 0.1865], ["H", "2i", 0.0924, 0.6114, 0.6734], ["H", "2i", 0.1039, 0.778, 0.0179], ["H", "2i", 0.1181, 0.6001, 0.056], ["H", "2i", 0.1884, 0.5722, 0.3743], ["H", "2i", 0.2504, 0.7561, 0.7708], ["H", "2i", 0.2842, 0.9509, 0.3594], ["H", "2i", 0.2565, 0.2799, 0.9996], ["H", "2i", 0.2921, 0.782, 0.2668], ["H", "2i", 0.3903, 0.8964, 0.0974], ["H", "2i", 0.4527, 0.1036, 0.4515], ["H", "2i", 0.4052, 0.203, 0.8009], ["H", "2i", 0.4767, 0.1826, 0.0872], ["H", "2i", 0.4558, 0.3589, 0.0567], ["O", "2i", 0.1181, 0.3619, 0.5787], ["O", "2i", 0.4184, 0.5332, 0.8036], ["O", "2i", 0.5234, 0.3068, 0.5028], ["N", "2i", 0.3137, 0.5103, 0.3526], ["S", "2i", 0.2966, 0.3532, 0.4715], ["Cl", "2i", 0.1145, 0.0153, 0.7733]], "relaxed_in": "r²SCAN+rVV10", "starting_structure": "a measured one from the Crystallography Open Database"}, "ground_state": {"method": "r²SCAN+rVV10", "program": "dft", "energy_above_hull_meV_per_atom": 219, "magnetic_order": "none"}, "notes_on_the_results": {"notes": ["By Löwdin's projections, Cl's p orbital along the axis of Vzz holds 1.27 electrons, and the two across it 1.93 each on average. These counts move charge from anions to cations, so they compare only between sites with like neighbours, and to about 0.03 electron. In our tests such counts followed large changes of a gradient, but not always those of about 10%.", "Where the asymmetry is near 1, Vzz's sign and axis say little.", "The remaining notes are on the crystal's structure and ground state.", "Its volume ends 8% smaller than in the measured structure from which it began. The calculation leaves out thermal and zero-point expansion."]}, "run_times": {"this_property": ["r²SCAN+rVV10 single point with electric field gradients (62 atoms, 72 k-points): 42 s on 16 vCPUs (Intel Xeon).", "r²SCAN+rVV10 single point (62 atoms, 72 k-points): 36 s on 16 vCPUs (AMD EPYC).", "Together these used 21 vCPU-minutes."]}}